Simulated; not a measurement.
{"formula": "LiMo6Se8", "space_group": "R-3", "property": "orbital make-up of the electronic states", "method": {"name": "r²SCAN, with Löwdin's projections of the states", "program": "our DFT code", "known_error": "In our tests on 61 crystals, our DFT code and VASP agreed within 0.05 eV on a centre and 1 point on a share nine times in ten, but another choice of orbitals often changes a share by 10 to 60% of itself, and typically moves a centre by 0.1 eV, or by 0.3 for an early metal's d and 0.7 for a metal's p."}, "notes": ["Our DFT code projects the states on free atoms' orbitals, made orthogonal by Löwdin's method, and our own script averages over energy, so counts and shares are approximate.", "A shell's centre is the mean energy of the middle 80% of its filled states, over all its element's atoms, and its marks are the means around their 10% and 90% points. Its count includes its share of the bonds, so a formally empty shell has one too.", "Energies are from the Fermi level, and states are counted down to −17 eV. A shell may have gaps between its marks, so its centre is a mean and needn't be a level. Weight in a distant band can pull a mark far out, and the centre too.", "Densities of states are of both spins, and are converged to about 5%, except beside narrow peaks and in dips. Those at the Fermi level are averaged over about 0.1 eV, so beside a steep edge they take in its tail.", "The rest of the states lies in shells that aren't named, such as most elements' outer s, or in no orbital, as between the atoms. Most metals' empty p shells aren't projected on, so their neighbours' counts and shares take in part of that weight.", "These states are calculated without spin–orbit coupling, which would split Se 4p."], "structure": {"cell": {"a": 9.772, "c": 11.375}, "sites": [["Li", "3a", 0, 0, 0], ["Mo", "18f", 0.0162, 0.1647, 0.4018], ["Se", "6c", 0, 0, 0.2241], ["Se", "18f", 0.0099, 0.3784, 0.2525]], "relaxed_in": "r²SCAN", "starting_structure": "a calculated one from the Materials Project"}, "values": {"filled_shells": {"Mo 4d": {"electrons_per_atom": 5.2, "centre_eV": -2.46, "lower_mark_eV": -6.0, "upper_mark_eV": -0.5}, "Se 4p": {"electrons_per_atom": 4.4, "centre_eV": -3.25, "lower_mark_eV": -5.2, "upper_mark_eV": -1.1}}, "states_at_the_fermi_level_per_eV_per_atom": 0.64, "mean_states_per_eV_per_atom_in_ranges_from_the_fermi_level": {"−1.5 to 0 eV": 0.73, "−0.3 to 0 eV": 0.45, "0 to 0.3 eV": 0.62, "0 to 1.5 eV": 0.14}, "shares_at_the_fermi_level_percent": {"Mo 4d": 62, "Se 4p": 34, "the rest": 5}, "states_at_the_fermi_level_per_eV_per_atom_of_its_element": {"Mo 4d": 0.98, "Se 4p": 0.41}}, "ground_state": {"method": "r²SCAN", "program": "our DFT code", "energy_above_hull_meV_per_atom": 25, "magnetic_order": "none"}, "notes_on_the_results": {"notes": ["Within 1.5 eV of the Fermi level the density of states, per eV and atom and averaged over about 0.1 eV, is highest (1.13) at −1.15 eV. Unaveraged, it is under 0.002, as in a gap or a very light band, from about +0.43 to +1.63 eV."]}, "run_times": {"this_property": ["Our DFT code, r²SCAN single point with density of states (15 atoms, 6×6×6 k-mesh, 10×10×10 k-mesh for the density of states): 47 s on 16 vCPUs (AMD EPYC)."]}}